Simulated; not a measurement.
{"formula": "Sc3Co2In3", "space_group": "P-62m", "property": "electric field gradients and quadrupole couplings", "method": {"name": "r²SCAN", "program": "dft", "known_error": "In our tests on 74 crystals, none a known magnet or with a U, 83 quadrupole couplings lay typically 10% from the measured ones, but small ones can be far off, and in four salts with nearly degenerate d orbitals Fe's Mössbauer splittings were mostly 1.6 to 3 times too large."}, "notes": ["The gradients are for atoms at rest. Vzz is the tensor's principal value of largest size. A coupling is the size of eQVzz/h, for the isotope's tabulated quadrupole moment Q (Stone, IAEA, INDC(NDS)-0833, 2021).", "Spin–orbit coupling is left out, which can move the gradients at and beside In. In our tests it moved some heavy elements' by next to nothing, and Bi's in Bi₂Se₃ by over half.", "The remaining notes are on the crystal's structure and ground state.", "r²SCAN puts the magnetic metals Cr, Fe and Co too low in energy beside many of their compounds, so one that has been made can seem unstable, most of all where that element is among its competing phases.", "r²SCAN can give a metal moments that are too large, or that the real one lacks, and can choose the wrong order."], "caution": "Some of these results are doubtful; see the notes after them.", "structure": {"cell": {"a": 7.264, "c": 3.362}, "sites": [["Sc", "3f", 0.4189, 0, 0], ["Co", "2d", "1/3", "2/3", 0.5], ["In", "3g", 0.7586, 0, 0.5]], "relaxed_in": "r²SCAN", "starting_structure": "a calculated one from the Alexandria database"}, "values": {"sites": {"Sc": {"Vzz_1e21_V_per_m2": 3.21, "asymmetry": 0.22, "isotope": "45Sc", "quadrupole_coupling_size_MHz": 17.1, "highest_NQR_line_MHz": 3.64}, "Co": {"Vzz_1e21_V_per_m2": -3.81, "asymmetry": 0.44, "isotope": "59Co", "quadrupole_coupling_size_MHz": 38.7, "highest_NQR_line_MHz": 8.13}, "In": {"Vzz_1e21_V_per_m2": 13.6, "asymmetry": 0.94, "isotope": "115In", "quadrupole_coupling_size_MHz": 254, "highest_NQR_line_MHz": 39.2}}}, "ground_state": {"method": "r²SCAN", "program": "dft", "energy_above_hull_meV_per_atom": 58, "magnetic_order": "antiferromagnetic"}, "notes_on_the_results": {"notes": ["By Löwdin's projections, In's p orbital along the axis of Vzz holds 0.72 electrons, and the two across it 0.89 each on average. These counts move charge from anions to cations, so they compare only between sites with like neighbours, and to about 0.03 electron. In our tests an imbalance of under 0.2 electron followed the gradient poorly.", "At Sc and Co, a coarser mesh of k-points may change the gradient by up to a quarter, or by 0.04 × 10²¹ V/m² where it is small.", "The gradients are those of the magnetic state, whose order, uneven filling of the orbitals or slight distortion can give a site a gradient or an asymmetry that the structure's symmetry forbids. Where it makes a site's atoms differ, the largest is given. Vzz runs from −11.3 to +13.6 at In. An NQR line leaves out the hyperfine field of that order, which would split it.", "Where the asymmetry is near 1, Vzz's sign and axis say little.", "The remaining notes are on the crystal's structure and ground state.", "The pattern of the opposed spins is in doubt, since the order that was lowest in rougher runs seems to lack a change of structure by which the ground state gained.", "In its magnetic order, a distortion strains the crystal by up to 0.5% and shifts atoms by up to 0.10 Å, which is averaged out in the structure that is given."]}, "run_times": {"this_property": ["r²SCAN single point with electric field gradients, 2 runs (16 atoms, spin-polarised): 64 s (300 k-points) and 85 s (616 k-points) on 16 vCPUs (AMD EPYC).", "r²SCAN single point (16 atoms, 360 k-points, spin-polarised): 91 s on 16 vCPUs (AMD EPYC).", "Together these used 64 vCPU-minutes."]}}